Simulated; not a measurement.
{"formula": "Cu2MnI4", "space_group": "P-42m", "property": "Bader charges", "method": {"name": "r²SCAN+U+rVV10 (U = 1.7 eV on Mn), with Bader's analysis of the density", "program": "our DFT code", "known_error": "In our tests on over 100 crystals, our DFT code's and VASP's mean charges of an element differed by 0.01 e in the median, and by about 0.3 e at most, in perchlorates, where our DFT code's match a calculation with all the electrons."}, "notes": ["A Bader charge is not an oxidation state: in a salt it's usually smaller, and in an alloy it also counts how the atoms share the space.", "Our own script averages the atoms' charges, and gives any maximum of the density on a bond between two like atoms of a non-metal or metalloid to those atoms.", "The values leave out spin–orbit coupling.", "The remaining notes are on the crystal's structure and ground state.", "r²SCAN binds monovalent Cu in halides too weakly against divalent Cu and the metal, by 0.3 to 0.5 eV for each Cu atom in our tests against measurement. So it makes the real CuCl, CuBr and CuI unstable, and halides with less Cu too stable.", "In our tests on five chlorides and bromides, the gap in r²SCAN with a U was up to 1.5 eV too narrow.", "With spin–orbit coupling a gap in r²SCAN+U+rVV10 is usually too narrow, so it needn't be nearer the real one than the gap without.", "r²SCAN+U+rVV10 can choose the wrong magnetic order, or give one to a crystal that really has none."], "structure": {"cell": {"a": 6.044, "c": 6.019}, "sites": [["Cu", "2e", 0.5, 0, 0], ["Mn", "1b", 0.5, 0.5, 0.5], ["I", "4n", 0.2368, 0.2368, 0.2467]], "relaxed_in": "r²SCAN+U+rVV10 (U = 1.7 eV on Mn)", "starting_structure": "a calculated one from the Alexandria database"}, "values": {"mean_charges_e": {"Cu": 0.38, "Mn": 1.15, "I": -0.48}, "mean_basin_volumes_Å3": {"Cu": 16.7, "Mn": 16.3, "I": 42.6}}, "ground_state": {"method": "r²SCAN+U+rVV10", "program": "our DFT code", "energy_above_hull_meV_per_atom": 45, "magnetic_order": "antiferromagnetic"}, "run_times": {"this_property": ["Our DFT code, r²SCAN+U+rVV10 single point with Bader charges (14 atoms, 90 k-points, spin-polarised): 53 s on 16 vCPUs (Intel Xeon)."]}}